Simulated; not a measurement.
{"formula": "Ba3Sr2InAl5", "space_group": "P-6m2", "property": "magnetic ground state among collinear orders", "method": {"name": "r²SCAN", "program": "dft", "known_error": "On metals with no moment on V to Ni or in an f shell in our tests, it told rightly whether a magnet has a net moment or is an antiferromagnet in 4 of 7, gave moments to 7 of 18 that have no magnetic order, and made weak magnets' moments several times too large. Its competing phases and elements may have used any of our builds. Put on one zero, their energies agreed within 0.13 meV per atom in nine of ten, but about one magnetic run in fifty ended in another state."}, "notes": ["The moments are spins alone, and a site's is that within a sphere whose radius is about 0.4 of its atom's shortest bond.", "A label such as Ba1 counts that element's sites, in the structure's order."], "caution": "Some of these results are doubtful; see the notes after them.", "structure": {"cell": {"a": 6.053, "c": 11.076}, "sites": [["Ba", "1a", 0, 0, 0], ["Ba", "2h", "1/3", "2/3", 0.3311], ["Sr", "2i", "2/3", "1/3", 0.2028], ["In", "1c", "1/3", "2/3", 0], ["Al", "2g", 0, 0, 0.3217], ["Al", "3k", 0.8213, 0.1787, 0.5]], "relaxed_in": "r²SCAN", "starting_structure": "a calculated one from the Open Quantum Materials Database"}, "values": {"magnetic_order": "antiferromagnetic", "kind_of_order_is_decided_in_this_method": false, "net_moment_μB_per_formula_unit": 0.0, "site_moments_μB": {"Ba1": [0.05, -0.05], "In": [0.21, -0.21]}, "list_of_orders": [{"order": "the ground state's order (spins opposed in all of the In–In pairs at 11.08 Å)", "energy_meV_per_magnetic_atom": -9.4}, {"order": "parallel spins (0.1 μB on In)", "energy_meV_per_magnetic_atom": -7.1}, {"order": "no moments", "energy_meV_per_magnetic_atom": 0}]}, "ground_state": {"method": "r²SCAN", "program": "dft", "energy_above_hull_meV_per_atom": 30}, "notes_on_the_results": {"notes": ["By their coarse meshes of k-points, the list's energies can be several meV off.", "The magnetic order is undecided, since the lowest states are too close to rank with confidence. One of them has a net moment of 0.6 μB per formula unit, and the values are for another. Spins are parallel out to 10.48 Å, and opposed in all of the In–In pairs at 11.08 Å and in none at 12.11 Å. The spins form alternating (001) layers, 11.1 Å apart. Only some starts reach its moments, and DFT often gives such a metal moments that the real one lacks, so this one's may not be real.", "This is the lowest state found from five collinear starts. The list's distances and energies, per In, are from rougher runs with fewer k-points, on the structure relaxed from parallel spins. With the full k-points, and relaxed only where that promised a gain, this state lies 2.4 meV per In below parallel spins. Relaxing this order promised next to no gain, so its structure is the one to which the parallel start relaxed."]}}